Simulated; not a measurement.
{"material": "amorphous CaHfO₃ on GaN", "family": "amorphous insulators on GaN and silicon carbide", "design": {"channel": "GaN", "host": "Hf", "guest": "Ca", "share": 0.5, "nitrogen": 0}, "what": "one cell of amorphous CaHfO₃", "formula": "Ca21Hf21O63", "method": "Quenched from the melt with the learned potential PET-MAD, which also gave the vibrations, and relaxed with its cell in r²SCAN (our DFT code). The gap with vibrations is from one snapshot, so its difference from the gap at rest is noisy. A gap is at Γ. It passes over one filled level for every 20 anions, and up to as many empty ones that are spread over fewer than ten atoms. The optical permittivity is from r²SCAN in VASP.", "check_against_measurements": {"summary": "Barriers for holes were compared with 18 photoemission values from three groups, mostly of simple oxides on GaN. A change of insulator within one group's values was 0.63 eV off, against 1.03 eV for predicting no change, but among the metal oxides alone it was hardly better than predicting no change. Barriers for electrons failed the same check (1.6 eV off, no better than no change), and oxynitrides, the interface's own dipole and the other properties are unchecked.", "properties": {"barrier for holes": {"bar": "missed, with an error in a change of 0.63 eV, where 0.5 was allowed and predicting no change gives 1.03", "least_change_taken_as_resolved": "0.65 eV"}}, "failed": {"barrier for electrons": "an error in a change of 1.63 eV, against a bar of 0.50 and 1.60 for predicting no change"}}, "known_limit": "Against 12 measured cases on GaN and SiC, ten of this method's conduction edges were within about 0.8 eV, as often high as low. MgO's was about 3 eV too low, and that of an oxide of Al and Ti 1.5 eV too high. So a change in the barrier for electrons between insulators was no better than predicting none.", "caveats": ["By our own rule, a cell is partly crystallised if its cations' strongest Bragg peak is over half a perfect crystal's. Glassy ones have 0.15 to 0.4 of it, and some lie between.", "The hybrid's gaps of these glasses can miss those of real films by about 2 eV either way. Silica's is 9.9 eV against a measured 8.9 (Afanas'ev and Stesmans, 2000), and MgO's barriers on GaN are 2.3 eV for holes and 0.1 for electrons, against a measured 1.2 and 2.8 (Supardan and colleagues, 2019)."], "quench_ps": 13.8, "partly_crystallised": false, "density_g_cm3": 6.316, "optical_permittivity_zz": 3.695, "gap_ev": {"r2scan": 4.318, "hse06": 5.309, "dielectric_dependent_pbe0": 6.234, "dielectric_dependent_pbe0_with_vibrations": 6.012}, "cations": {"Ca": {"anions_around": 6.143, "median_bond_angstrom": 2.348}, "Hf": {"anions_around": 5.81, "median_bond_angstrom": 2.09}}, "largest_force_left_ev_angstrom": 0.031, "structure_from_learned_potential": {"lattice_angstrom": [[11.415, 0.0, 0.0], [0.0, 11.415, 0.0], [0.0, 0.0, 11.415]], "sites_fractional": [["O", 0.0682, 0.8767, 0.2074], ["Hf", 0.3432, 0.4765, 0.4912], ["O", 0.9867, 0.0748, 0.0704], ["O", 0.3775, 0.7575, 0.5072], ["O", 0.7635, 0.0522, 0.9301], ["O", 0.6411, 0.8073, 0.5104], ["Ca", 0.0712, 0.2228, 0.6854], ["Ca", 0.5548, 0.2921, 0.3625], ["Hf", 0.3944, 0.5691, 0.1672], ["Ca", 0.4974, 0.8656, 0.6351], ["Ca", 0.4887, 0.1564, 0.5998], ["Ca", 0.9542, 0.1025, 0.8846], ["Ca", 0.5332, 0.7014, 0.3817], ["O", 0.719, 0.6052, 0.3932], ["O", 0.215, 0.6799, 0.7786], ["O", 0.8511, 0.5303, 0.8576], ["Ca", 0.6472, 0.9087, 0.8657], ["O", 0.9027, 0.8227, 0.4986], ["O", 0.6736, 0.2749, 0.9895], ["Hf", 0.0868, 0.4602, 0.1876], ["O", 0.3299, 0.6836, 0.0401], ["O", 0.8644, 0.0736, 0.6526], ["Hf", 0.2378, 0.0152, 0.6233], ["Ca", 0.4362, 0.8606, 0.1279], ["O", 0.4201, 0.5336, 0.3441], ["O", 0.4611, 0.3532, 0.5317], ["O", 0.7908, 0.7871, 0.7119], ["O", 0.76, 0.5167, 0.1508], ["O", 0.3, 0.7532, 0.2527], ["Hf", 0.143, 0.0375, 0.1369], ["Hf", 0.5225, 0.3726, 0.9468], ["Ca", 0.5763, 0.4431, 0.6612], ["O", 0.093, 0.1295, 0.2884], ["Hf", 0.8608, 0.4205, 0.7097], ["O", 0.4074, 0.2449, 0.9957], ["O", 0.354, 0.4461, 0.9007], ["O", 0.3822, 0.0049, 0.5133], ["O", 0.2606, 0.4474, 0.1464], ["Ca", 0.8815, 0.9024, 0.0627], ["O", 0.5175, 0.2885, 0.7828], ["Hf", 0.9222, 0.9027, 0.6854], ["O", 0.3152, 0.1487, 0.6987], ["Hf", 0.7717, 0.7096, 0.5364], ["Hf", 0.3358, 0.8901, 0.3777], ["O", 0.1309, 0.1201, 0.5222], ["Hf", 0.6549, 0.1102, 0.0691], ["O", 0.1718, 0.2997, 0.8346], ["Ca", 0.9713, 0.7352, 0.3194], ["O", 0.9486, 0.5474, 0.3982], ["O", 0.5612, 0.7431, 0.7868], ["Ca", 0.327, 0.3475, 0.7256], ["O", 0.8129, 0.7756, 0.2103], ["O", 0.767, 0.0308, 0.1711], ["Hf", 0.709, 0.6467, 0.8171], ["O", 0.5281, 0.9995, 0.0142], ["O", 0.8641, 0.0906, 0.398], ["O", 0.5964, 0.5158, 0.8556], ["O", 0.0719, 0.4253, 0.0154], ["O", 0.7298, 0.3162, 0.6464], ["O", 0.9557, 0.8985, 0.8591], ["Ca", 0.8532, 0.3939, 0.0043], ["O", 0.3876, 0.5453, 0.6418], ["O", 0.0809, 0.729, 0.9656], ["O", 0.1829, 0.8782, 0.491], ["O", 0.2943, 0.8781, 0.7245], ["O", 0.8992, 0.2911, 0.8206], ["Ca", 0.4116, 0.0927, 0.8654], ["Hf", 0.1764, 0.7583, 0.1132], ["Ca", 0.0672, 0.5629, 0.8594], ["Hf", 0.1898, 0.2321, 0.3971], ["O", 0.2093, 0.9163, 0.0068], ["O", 0.6411, 0.1428, 0.4818], ["Ca", 0.6981, 0.1828, 0.7923], ["Hf", 0.2374, 0.3369, 0.9874], ["O", 0.2074, 0.3565, 0.5492], ["Ca", 0.3879, 0.164, 0.1766], ["O", 0.5768, 0.1622, 0.2185], ["Ca", 0.0259, 0.9855, 0.4138], ["O", 0.7422, 0.5659, 0.6512], ["O", 0.3486, 0.2476, 0.3483], ["O", 0.9454, 0.3249, 0.557], ["Ca", 0.6688, 0.9988, 0.3451], ["Hf", 0.7046, 0.6766, 0.1292], ["O", 0.7548, 0.3272, 0.3823], ["Ca", 0.9029, 0.1739, 0.228], ["O", 0.0773, 0.63, 0.1914], ["O", 0.0659, 0.8012, 0.6749], ["O", 0.4999, 0.8902, 0.3173], ["O", 0.1007, 0.023, 0.749], ["O", 0.1192, 0.3851, 0.348], ["O", 0.208, 0.1896, 0.0816], ["Hf", 0.2276, 0.7317, 0.6049], ["O", 0.1859, 0.5905, 0.5033], ["O", 0.5573, 0.0308, 0.7438], ["O", 0.9274, 0.376, 0.2023], ["Hf", 0.813, 0.4707, 0.3146], ["Hf", 0.0592, 0.464, 0.5098], ["Ca", 0.3989, 0.6314, 0.8434], ["O", 0.0121, 0.5079, 0.6728], ["O", 0.7306, 0.7428, 0.9706], ["O", 0.5076, 0.4636, 0.0992], ["Hf", 0.1366, 0.8462, 0.8413], ["O", 0.5397, 0.6928, 0.1766], ["O", 0.2952, 0.9959, 0.2354], ["Hf", 0.8016, 0.1976, 0.5179]]}, "structure_after_r2scan": {"lattice_angstrom": [[11.626, 0.193, 0.031], [0.193, 11.15, -0.055], [0.031, -0.055, 11.358]], "sites_fractional": [["O", 0.0698, 0.8824, 0.213], ["Hf", 0.3364, 0.4611, 0.4742], ["O", 0.9842, 0.076, 0.0715], ["O", 0.3895, 0.7596, 0.5044], ["O", 0.7624, 0.0411, 0.9347], ["O", 0.6529, 0.8017, 0.5012], ["Ca", 0.0881, 0.2325, 0.6986], ["Ca", 0.568, 0.2897, 0.3643], ["Hf", 0.3966, 0.5662, 0.1627], ["Ca", 0.5057, 0.8642, 0.6303], ["Ca", 0.4889, 0.1572, 0.6032], ["Ca", 0.9489, 0.0936, 0.8804], ["Ca", 0.5326, 0.6953, 0.3801], ["O", 0.7005, 0.5805, 0.3977], ["O", 0.2082, 0.6813, 0.7741], ["O", 0.8471, 0.5238, 0.8594], ["Ca", 0.6437, 0.9048, 0.8676], ["O", 0.9042, 0.8094, 0.5007], ["O", 0.6703, 0.2685, 0.9848], ["Hf", 0.0897, 0.4567, 0.1865], ["O", 0.3304, 0.6839, 0.0384], ["O", 0.8616, 0.0612, 0.6579], ["Hf", 0.2405, 0.0124, 0.6316], ["Ca", 0.432, 0.8648, 0.1267], ["O", 0.4146, 0.5338, 0.3386], ["O", 0.4654, 0.3546, 0.5301], ["O", 0.7915, 0.7723, 0.7075], ["O", 0.7586, 0.5121, 0.1506], ["O", 0.3028, 0.763, 0.2506], ["Hf", 0.1417, 0.0472, 0.1366], ["Hf", 0.5215, 0.371, 0.9425], ["Ca", 0.5769, 0.4448, 0.6576], ["O", 0.0877, 0.137, 0.292], ["Hf", 0.8612, 0.4132, 0.7077], ["O", 0.3989, 0.2443, 0.9826], ["O", 0.3606, 0.4578, 0.9031], ["O", 0.3824, 0.0126, 0.5175], ["O", 0.2621, 0.4426, 0.1445], ["Ca", 0.8772, 0.9045, 0.0618], ["O", 0.5196, 0.2927, 0.7755], ["Hf", 0.9163, 0.8867, 0.676], ["O", 0.3122, 0.1572, 0.7002], ["Hf", 0.7771, 0.6895, 0.5291], ["Hf", 0.3433, 0.8998, 0.377], ["O", 0.1293, 0.1165, 0.5311], ["Hf", 0.6474, 0.1079, 0.0725], ["O", 0.1701, 0.3535, 0.8225], ["Ca", 0.9697, 0.7381, 0.3179], ["O", 0.9265, 0.5585, 0.413], ["O", 0.562, 0.7415, 0.7832], ["Ca", 0.332, 0.3614, 0.7216], ["O", 0.8031, 0.7742, 0.2205], ["O", 0.7607, 0.033, 0.1778], ["Hf", 0.7088, 0.6409, 0.8169], ["O", 0.5287, 0.9943, 0.0118], ["O", 0.8704, 0.0713, 0.4037], ["O", 0.5962, 0.514, 0.8577], ["O", 0.0703, 0.4312, 0.0157], ["O", 0.7321, 0.3091, 0.6486], ["O", 0.9598, 0.8918, 0.849], ["Ca", 0.8602, 0.388, 0.0037], ["O", 0.3673, 0.5518, 0.6266], ["O", 0.0844, 0.732, 0.969], ["O", 0.1988, 0.8781, 0.4878], ["O", 0.3092, 0.8737, 0.7285], ["O", 0.9093, 0.2851, 0.8202], ["Ca", 0.3993, 0.0773, 0.8665], ["Hf", 0.1772, 0.7604, 0.1156], ["Ca", 0.068, 0.5592, 0.8542], ["Hf", 0.182, 0.233, 0.4065], ["O", 0.2146, 0.9184, 0.0145], ["O", 0.648, 0.135, 0.4847], ["Ca", 0.693, 0.1746, 0.7929], ["Hf", 0.2392, 0.349, 0.9794], ["O", 0.1984, 0.358, 0.5536], ["Ca", 0.3755, 0.1974, 0.179], ["O", 0.56, 0.1747, 0.2101], ["Ca", 0.0409, 0.9797, 0.4146], ["O", 0.7394, 0.5555, 0.6499], ["O", 0.3341, 0.2809, 0.3594], ["O", 0.9478, 0.3236, 0.5605], ["Ca", 0.6836, 0.9706, 0.3559], ["Hf", 0.7022, 0.6757, 0.1296], ["O", 0.768, 0.3093, 0.3737], ["Ca", 0.8961, 0.1709, 0.2365], ["O", 0.0818, 0.6294, 0.1983], ["O", 0.0825, 0.8299, 0.6633], ["O", 0.5047, 0.8908, 0.3149], ["O", 0.1283, 0.0367, 0.782], ["O", 0.1073, 0.3875, 0.3529], ["O", 0.2005, 0.1985, 0.0715], ["Hf", 0.242, 0.7254, 0.598], ["O", 0.1791, 0.5948, 0.4915], ["O", 0.5548, 0.0291, 0.7449], ["O", 0.9327, 0.3759, 0.2019], ["Hf", 0.8132, 0.4637, 0.3139], ["Hf", 0.0536, 0.4744, 0.5135], ["Ca", 0.3943, 0.6451, 0.842], ["O", 0.996, 0.5247, 0.6699], ["O", 0.7315, 0.7407, 0.9715], ["O", 0.5064, 0.4461, 0.1066], ["Hf", 0.1381, 0.8502, 0.8409], ["O", 0.5379, 0.6871, 0.1704], ["O", 0.2942, 0.0185, 0.2438], ["Hf", 0.8059, 0.186, 0.5209]]}, "run_times": ["r²SCAN and HSE06 on the channel's crystal in our DFT code (4 atoms): 11 s on 16 vCPUs (Intel Xeon).", "melt, quench and vibrations of the glass with PET-MAD, 6 runs (105 atoms): 2,150 to 2,675 s each on 4 vCPUs (AMD EPYC).", "r²SCAN relaxation of the glass in our DFT code, 6 runs (105 atoms): 153 to 1,442 s each on 16 vCPUs (AMD EPYC, Intel Xeon).", "levels of the glass in our DFT code, once with HSE06 and twice with dielectric-dependent PBE0, 6 runs (105 atoms): 426 to 1,017 s each on 16 vCPUs (AMD EPYC, Intel Xeon).", "melt and quench of the insulator on the channel with PET-MAD, 10 runs (287 atoms): 687 to 2,300 s each on 16 vCPUs (AMD EPYC, Intel Xeon).", "r²SCAN relaxation of the stack in our DFT code, 10 runs (377 atoms): 461 to 1,444 s each on 16 vCPUs (AMD EPYC, Intel Xeon)."]}